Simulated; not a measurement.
{"molecule": "WH2F2", "what": "The cross section and rate for the ionisation of difluorodihydridotungsten by electrons, with its polarisability, in the gas", "formula": "H2F2W", "about": "Each species is calculated as one molecule in vacuum, in its lowest form found. Molecules are chosen to fill series, and some have never been made.", "series": ["The ions of MH2F2, in the gas", "The ions of WH2X2, in the gas", "The ions of WHₙF2, in the gas", "The ions of WH₄₋ₙFₙ, in the gas", "The ions of WH2Fₙ, in the gas"], "method": {"structure": "The lowest form found of the neutral, a triplet, from starts that the learned potential OrbMol-v2 proposed. It was relaxed in ωB97X-D3(BJ), in PySCF.", "cross_section": "The binary-encounter-Bethe (BEB) model of Kim and Rudd (Phys. Rev. A 50, 3954), a formula with no fitted constant, on the binding and kinetic energies of Hartree–Fock orbitals from PySCF 2.15.1. Those are in def2-TZVP. The level with the largest share (100%) of the orbital that ωB97X-D3(BJ)'s ion lacks is moved to ωB97M-V's vertical ionisation energy, as is any that lies above that, and the others keep Hartree–Fock's energies, which are often too deep. The rates depend strongly on those levels, so they're rougher than the peak. It's the total over all the ions that a collision gives, but leaves out excitation followed by autoionisation. Orbitals of like energies are listed together. Atoms beyond Ne have that basis uncontracted, and SBKJC core potentials, after Huo and Kim (Chem. Phys. Lett. 319, 576). Ionisation from those cores is left out.", "on_G₀W₀'s_levels": "The same sum, on ωB97X-D3(BJ)'s orbitals in that basis, with their binding energies from PySCF's G₀W₀ (density-fitted, by analytic continuation), and with no level moved. Each estimates a band of the photoelectron spectrum, without spin–orbit coupling, though beyond about 20 eV a real band often breaks up into satellites. Levels that DFT puts deeper than 40 eV only keep DFT's energies, and are marked so. A level's make-up is Löwdin's, in the free atoms' orbitals. Each spin has levels of its own, which only roughly stand for the ion's multiplets.", "dipole_and_polarisability": "ωB97M-V without its VV10 term, in PySCF, with all electrons in x2c-TZVPPall and diffuse functions. The polarisability is the electronic part alone, from the dipole in small static fields."}, "checks_against_measurements": ["On 1 measured peak cross section of a transition metal's compound, BEB on Hartree–Fock's levels is off by 0.30 Å² (2.0%), but that is too few to judge. BEB on G₀W₀'s levels is off by 9.7%.", "The rates, and the cross sections away from the peak, aren't checked.", "On 23 measured first photoelectron bands of transition metals' compounds (mostly closed shells), G₀W₀ is off by a mean of 0.25 eV (2.6%) and at most 0.7 eV, which passes the limit of 5% that was set beforehand. Their deeper levels aren't checked.", "On 16 measured polarisabilities (of hydrides, halides, three metallocenes and OsO4), ωB97M-V is off by a mean of 0.31 Å³ (3.6%), which passes the limit of 6% that was set beforehand, as do its trends. It had no case like this one, so this counts as unchecked."], "doubts": ["Some of these results are doubtful; see the notes after them."], "vertical_ionisation_energy_eV": {"ωB97M-V": 8.85, "PBE0-D3(BJ)": 8.85, "r²SCAN-D4": 8.74, "B2GP-PLYP-D3(BJ)": 8.76, "CCSD(T)": 8.77}, "Hartree–Fock_orbitals_[binding_eV,kinetic_eV,electrons]": [[11.0, 61.8, 1, "moved to the ionisation energy"], [11.5, 51.3, 1], [13.2, 24.3, 1], [13.4, 27.8, 1], [13.7, 19.4, 2], [17.6, 81.2, 4], [17.8, 78.6, 1], [18.4, 80.0, 3], [18.8, 77.6, 2], [19.0, 79.1, 2], [42.3, 106.2, 4], [53.0, 50.6, 1], [54.4, 50.6, 2], [57.4, 49.6, 3], [94.6, 37.0, 1], [97.0, 36.3, 1], [715.4, 1013.4, 4]], "BEB_cross_section_Å²": {"10 eV": 0.0647, "12 eV": 0.197, "15 eV": 0.683, "20 eV": 1.93, "30 eV": 4.21, "50 eV": 6.19, "70 eV": 6.86, "100 eV": 7.02, "200 eV": 6.06, "500 eV": 3.83, "1000 eV": 2.4}, "its_peak": {"eV": 92, "Å²": 7.03}, "BEB_rate_coefficient_for_Maxwellian_electrons_m³_per_s": {"kT = 2 eV": {"value": 1.3e-16, "with_the_methods'_highest_and_lowest_ionisation_energies": [1.3e-16, 1.3e-16]}, "kT = 3 eV": {"value": 1e-15, "with_the_methods'_highest_and_lowest_ionisation_energies": [1e-15, 1.1e-15]}, "kT = 5 eV": {"value": 7.2e-15, "with_the_methods'_highest_and_lowest_ionisation_energies": [7.2e-15, 7.3e-15]}, "kT = 10 eV": {"value": 4.1e-14, "with_the_methods'_highest_and_lowest_ionisation_energies": [4.1e-14, 4.2e-14]}}, "on_G₀W₀'s_levels": {"G₀W₀_levels_[binding_eV,kinetic_eV,electrons,make-up]": [[8.6, 61.5, 1, "80% W 5d"], [9.3, 48.7, 1, "89% W 5d"], [12.2, 27.6, 1, "56% H 1s, 37% W 5d"], [12.6, 29.5, 1, "51% H 1s, 40% W 5d"], [12.7, 20.6, 1, "63% H 1s, 20% W 6s"], [13.2, 21.6, 1, "58% H 1s, 21% W 6s"], [15.4, 83.1, 3, "96% F 2p"], [15.7, 78.8, 3, "90% F 2p"], [16.1, 76.0, 2, "84% F 2p"], [16.5, 81.6, 2, "84% F 2p"], [16.9, 79.7, 2, "84% F 2p"], [36.5, 107.8, 4, "90% F 2s"], [49.1, 50.3, 2, "98% W 5p", "DFT's"], [50.5, 49.9, 3, "97% W 5p", "DFT's"], [51.2, 49.7, 1, "96% W 5p", "DFT's"], [85.8, 37.2, 2, "98% W 5s", "DFT's"], [674.1, 1012.9, 4, "100% F 1s", "DFT's"]], "BEB_cross_section_Å²": {"10 eV": 0.12, "12 eV": 0.365, "15 eV": 1.09, "20 eV": 2.84, "30 eV": 5.4, "50 eV": 7.52, "70 eV": 8.22, "100 eV": 8.3, "200 eV": 7.05, "500 eV": 4.41, "1000 eV": 2.74}, "its_peak": {"eV": 88, "Å²": 8.34}, "BEB_rate_coefficient_for_Maxwellian_electrons_m³_per_s": {"kT = 2 eV": 2.2e-16, "kT = 3 eV": 1.6e-15, "kT = 5 eV": 1e-14, "kT = 10 eV": 5.4e-14}, "agreement": "Its first level, at 8.65 eV, is 2% below ωB97M-V's vertical ionisation energy without its spin–orbit shift. Its peak is 19% above that on Hartree–Fock's levels, and its rate at kT = 3 eV is 58% above theirs."}, "in_ωB97M-V": {"dipole_moment_D": 0.09, "mean_polarisability_Å³": 6.32}, "atoms_in_ωB97X-D3(BJ)_Å": "W 0.000 0.000 0.000; H 1.024 -1.314 -0.309; H 1.308 1.066 0.157; F -0.857 -0.221 1.641; F -0.996 0.417 -1.520", "notes_on_the_results": {"doubts": ["The singlet of WH2F2 lies too close to its triplet to be sure of its spin."]}, "run_times": ["ωB97X-D3(BJ) relaxations of a neutral species, with its vibrations, and its single points in four functionals and with spin–orbit coupling, and its ions at that structure, its Hartree–Fock orbitals and its dipole in small fields, in PySCF (5 atoms): 590 s on 4 vCPUs (AMD EPYC).", "ωB97X-D3(BJ) single points of a neutral and its cation, with the neutral's Hartree–Fock orbitals and G0W0 levels, in PySCF (5 atoms): 27 s on 4 vCPUs (Intel Xeon)."]}